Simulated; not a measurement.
{"formula": "ZnFe2O4", "space_group": "Fd-3m", "property": "the optical frequencies, with the atoms that move in each", "method": {"name": "lattice dynamics at Γ, starting from the crystal as relaxed in rev-vdW-DF2", "program": "VASP 6.6.1", "run_in": "rev-vdW-DF2", "as_run": ["VASP calculated the vibrations at Γ from displacements in rev-vdW-DF2, for the relaxed crystal, in its magnetic order and averaged over that order's domains."], "in_general": "The harmonic frequencies at the zone centre of the primitive cell are calculated in the ground state's own method and magnetic order, for a metal or an insulator. They leave out the longitudinal shift, anharmonicity and the rest of the zone, so they can't show that a crystal is stable. Against 15 or more crystals' measurements, r²SCAN's and HSE06's highest frequency was typically 2 or 3% off, more if soft. Our DFT code gives the force constants, or VASP the forces on displaced atoms, from which our own scripts take them. The scripts impose the crystal's symmetry and the acoustic sum rule, and find the modes.", "caveats": ["The ground state's runs didn't search the filling of the open d or f shell, so a state of lower energy, perhaps with a gap, may have been missed."]}, "notes": ["VASP calculated the vibrations at Γ from displacements in rev-vdW-DF2, for the relaxed crystal, in its magnetic order and averaged over that order's domains."], "structure": {"origin_choice": 2, "cell": {"a": 8.129}, "sites": [["Zn", "8a", 0.125, 0.125, 0.125], ["Fe", "16d", 0.5, 0.5, 0.5], ["O", "32e", 0.2632, 0.2632, 0.2632]], "relaxed_in": "rev-vdW-DF2", "starting_structure": "a measured one from the Crystallography Open Database"}, "values": {"lowest_optical_vibration_at_Γ_in_cm⁻¹": 90, "highest_vibration_at_Γ_without_the_longitudinal_shift_in_cm⁻¹": 686}, "notes_on_the_results": {"notes": ["Optical vibrations at Γ in cm⁻¹, each with the element that has the largest share of its kinetic energy: 90 (×3, 48% Fe), 177 (×3, 94% Zn), 222 (×3, 78% Fe), 273 (×2, 92% Fe), 286 (×3, 52% Fe), 350 (91% Fe), 378 (×3, 100% O), 420 (×2, 100% O), 454 (×3, 98% O), 465 (×3, 78% O), 480 (×2, 92% O), 516 (×3, 62% O), 590 (×3, 96% O), 638 (×3, 83% O), 646 (91% O), 686 (100% O).", "Each element's frequency in cm⁻¹, if one of its atoms moved in every primitive cell, all in step, with the other atoms held, as a root mean square over sites and directions: Zn 212, Fe 318 and O 490. The root mean square of all the frequencies at Γ, with the three acoustic ones as zero, is 415 cm⁻¹."]}, "run_times": {"this_calculation": ["VASP, rev-vdW-DF2 forces in one displaced cell for Γ phonons, 11 runs (14 atoms, 9×9×9 k-mesh, spin-polarised): 17 to 35 min each on 16 vCPUs, summing to 4.5 h."]}}